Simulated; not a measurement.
{"formula": "CuClF10", "space_group": "P2_1/c", "property": "refractive index and optical absorption", "method": {"name": "r²SCAN+rVV10 by independent particles, moved to HSE06's gap, without excitons, local fields, phonons or spin–orbit coupling", "program": "dft"}, "notes": ["The onsets rest on HSE06's gap, which is too narrow in such crystals, and leave out excitons, which lower a real edge and so take back much of that error, or reverse it. In our two tests, that gap lay 0.3 and 0.4 eV above the measured edge of absorption.", "The remaining notes are on the crystal's structure and ground state.", "r²SCAN+rVV10 puts Cu's and Ag's filled d levels too high, so such a compound's gap is typically 1 to 2 eV too narrow, and can close."], "caution": "Some of these results are doubtful; see the notes after them.", "structure": {"cell": {"a": 4.31, "b": 8.787, "c": 8.095, "beta": 97.46}, "sites": [["Cu", "2a", 0, 0, 0], ["Cl", "2d", 0.5, 0, 0.5], ["F", "4e", 0.0403, 0.1652, 0.8852], ["F", "4e", 0.2348, 0.5965, 0.3748], ["F", "4e", 0.2387, 0.0458, 0.3484], ["F", "4e", 0.2927, 0.6422, 0.0416], ["F", "4e", 0.331, 0.1045, 0.6235]], "relaxed_in": "r²SCAN+rVV10", "starting_structure": "a calculated one from the Materials Project"}, "values": {"refractive_index_at_long_wavelengths": 1.93, "electronic_permittivity": 3.72, "refractive_index_at_589_nm": 2.56, "refractive_index_at_589_nm_by_polarisation": {"at 39° from c": 2.65, "at 31° from a": 2.39, "along b": 2.64}, "birefringence_at_long_wavelengths": 0.141, "birefringence_at_589_nm": 0.257, "abbe_number": null, "onset_of_direct_absorption_at_1_per_μm_eV": 1.91, "onset_above_band_gap_eV": 0.09, "onset_of_direct_absorption_at_10_per_μm_eV": 2.03, "direct_absorption_at_589_nm_per_μm": 24, "efficiency_of_an_ideal_solar_cell_0.5_μm_thick_by_direct_absorption_percent": 23.1}, "ground_state": {"method": "r²SCAN+rVV10", "program": "dft", "energy_above_hull_meV_per_atom": 102, "magnetic_order": "none"}, "notes_on_the_results": {"notes": ["The shift to HSE06's gap, of 1.40 eV, is probably set by d or f levels. It would then be false for the other transitions, and this spectrum far from the real one.", "Every transition is moved up by 1.40 eV, which makes the least direct gap 1.87 eV, as in HSE06. The band gap in HSE06 is 1.82 eV, and without phonons nothing is absorbed between the two.", "The transition across r²SCAN+rVV10's least direct gap, at Γ, is forbidden or nearly so: its Kane energy 2|p|²/m is under 0.01 eV. No transition at that point up to 3.0 eV higher has a mean Kane energy of 1 eV.", "Some polarisation reaches 1 per μm at 1.88 eV, and at 2.02 eV all of them do, a spread of 0.14 eV. The first polarisation lies at 27° from c and the last at 28° from a, 81° apart.", "Up to 9 eV, the mean ε₂, smoothed by 0.1 eV, has 7 peaks, of which the lowest in energy and the most prominent are 3.3 at 2.1 eV, 7.0 at 2.6 eV, 2.2 at 4.7 eV and 9.8 at 6.2 eV.", "Light of 589 nm lies above the direct gap, so the index there is the real part of a complex one, which we haven't tested and which can change fast with the wavelength. The mean index rises by 0.6773 from 656 to 486 nm, for an Abbe number of 2.2, which doesn't count, since the crystal absorbs at or near those wavelengths.", "The mean indices, the absorption, its onsets and the efficiency are from n and k averaged over the three principal polarisations, whose permittivities are the eigenvalues of the complex tensor. The electronic permittivity is the mean of those eigenvalues in the static limit, and so needn't be the mean index squared. At 589 nm the three polarisations have indices of 2.39, 2.64 and 2.65, and coefficients 4πk/λ of 3.7, 5.8 and 64 per μm. The onsets that are given for single polarisations are for linear ones, which needn't be these. Where the polarisations differ much, a real film or powder can be far from their mean, depending on its grains' size and orientation. Strong transitions at lower photon energies push at least one polarisation's ε₁ near or below zero there. Local fields and those transitions' lifetimes would move and weaken that resonance, so the values at this wavelength are only rough.", "Sunlight (AM1.5G) offers 19.1 mA/cm² above the band gap of 1.82 eV, of which a film 500 nm thick on a mirror, with no reflection at its front, absorbs 16.6. With only the radiative loss of a perfect absorber with that gap, a film's efficiency would be 23.1%. That is as uncertain as the absorption near the edge.", "At photon energies where a polarisation has a negative ε₁ and an ε₂ under 0.05, it reflects light and hardly absorbs it, so its k counts as zero in the absorption, the onsets and the efficiency.", "The shift exceeds the gap that it corrects, so the strength of the absorption near the edge is uncertain.", "If this gap lies between the filled and the empty d levels of Cu, HSE06 may overstate it, since in pyrite it sets such levels over 1 eV farther apart than GW does (Zhang and Jiang, 2021, Front. Chem. 9, 747972). The onsets would then be too high, and the index too low."], "on_the_method": {"known_error": "In our test on pyrite, in which so large a shift was set by d levels, this method put the edge of absorption over 1 eV too high."}}, "run_times": {"this_property": ["HSE06 single point with band energies (24 atoms, 63 k-points, bands at 8 k-points): 29 s on 16 vCPUs (AMD EPYC).", "r²SCAN+rVV10 single point with independent-particle optics (24 atoms, 120 k-points, 60-point k-mesh for the optics, 164 bands, k·p interpolation between the k-points): 31 s on 16 vCPUs (AMD EPYC).", "r²SCAN+rVV10 single point with independent-particle optics (24 atoms, 120 k-points, 1 k-point for the optics, 28 empty bands): 24 s on 16 vCPUs (AMD EPYC).", "Together these used 22 vCPU-minutes."]}}